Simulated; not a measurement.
{"formula": "AgInAl4Te8", "space_group": "C2", "property": "spin–orbit splittings at the band edges", "method": {"name": "r²SCAN with spin–orbit coupling", "program": "dft", "known_error": "In our tests on 11 semiconductors with no atom heavier than tellurium, r²SCAN's split-off energies were typically 5% under the measured ones (in Carrier and Wei, arXiv:cond-mat/0403409), while its gaps are usually too narrow, and its spin splittings have had only one test against measurement (Sakano et al., arXiv:1205.3005)."}, "notes": ["The bands, and so the gap, were made self-consistent with spin–orbit coupling, with no atom moved.", "Coordinates of k are in the reciprocal axes of the conventional cell.", "The remaining notes are on the crystal's structure and ground state.", "r²SCAN+rVV10 puts Cu's and Ag's filled d levels too high, so such a compound's gap is typically 0.6 to 1.1 eV too narrow, and can close.", "With spin–orbit coupling a gap in r²SCAN+rVV10 is usually too narrow, so it needn't be nearer the real one than the gap without."], "structure": {"cell": {"a": 8.695, "b": 11.82, "c": 8.694, "beta": 90.23}, "sites": [["Ag", "2a", 0, 0, 0], ["In", "2b", 0, 0.5066, 0.5], ["Al", "2a", 0, 0.5156, 0], ["Al", "2b", 0, 0.9905, 0.5], ["Al", "4c", 0.2397, 0.7537, 0.2458], ["Te", "4c", 0.007, 0.3678, 0.2355], ["Te", "4c", 0.0167, 0.8642, 0.7416], ["Te", "4c", 0.2315, 0.1399, 0.4889], ["Te", "4c", 0.2447, 0.6399, 0.9903]], "relaxed_in": "r²SCAN+rVV10", "starting_structure": "a calculated one from the Materials Project"}, "values": {"r²SCAN_gap_without_the_coupling_eV": 0.84, "r²SCAN_gap_with_the_coupling_eV": 0.69, "valence_top_at": "Γ", "conduction_bottom_at": "near k = (0.01, 1, 0)", "valence_split_off_energy_eV": 0.49, "valence_spin_splitting_meV": 0, "valence_spin_splitting_coefficient_α_eV_Å": 0.1, "conduction_spin_splitting_meV": 4, "conduction_spin_splitting_coefficient_α_eV_Å": 0.3}, "ground_state": {"method": "r²SCAN+rVV10", "program": "dft", "energy_above_hull_meV_per_atom": 0, "magnetic_order": "none"}, "notes_on_the_results": {"notes": ["Without the coupling, the valence edge at Γ has three levels within 135 meV. With it, the second pair of levels there lies 97 meV lower than the first, and the third 551 meV lower. That fits one threefold level which the crystal field has split, with a split-off energy of 493 meV, though the levels' orbitals weren't examined.", "Without the coupling, the conduction edge isn't a threefold level that lies clear of the other bands, so it gets no split-off energy.", "Spins at the valence edge: the band's two branches lie within 1 meV of each other. Near Γ they part by 2αk, with a linear coefficient α of 0.10 eV Å roughly along [1 0 2], 0.07 roughly along [2 0 −1], and next to nothing at right angles to both. The spins mix Rashba's pattern with a radial one. Their component along any one axis makes up at most 50% of their squared length, with each direction of k weighted by its splitting squared. Rashba's pattern makes up 58% of the spins' squared length, with the same weights.", "Spins at the conduction edge: the band's two branches lie 4.4 meV apart. The edge lies 0.008 Å⁻¹ from the zone-boundary point k = (0, 1, 0), where time reversal makes them meet, and 1.1 meV lower than the band there. Near that point they part by 2αk, with a linear coefficient α of 0.30 eV Å roughly along [1 0 0], 0.20 roughly along [0 0 1], and 0.08 at right angles to both. The spins circle round the point at right angles to k, in Rashba's pattern. Their component along any one axis makes up at most 65% of their squared length, with each direction of k weighted by its splitting squared. Rashba's pattern makes up 92% of the spins' squared length, with the same weights."]}, "run_times": {"this_property": ["r²SCAN single point (14 atoms, 3×3×3 k-mesh): 18 s on 4 vCPUs (AMD EPYC).", "r²SCAN single point (14 atoms, 96 k-points): 19 s on 16 vCPUs (AMD EPYC).", "r²SCAN single point with band energies (14 atoms, 63 k-points, bands at 105 k-points): 25 s on 16 vCPUs (AMD EPYC).", "r²SCAN single point with band energies (14 atoms, 63 k-points, bands at 10 k-points): 33 s on 4 vCPUs (AMD EPYC).", "r²SCAN+SOC single point with band energies (14 atoms, 36 k-points, with a search for the band edges over many further k-points): 1.9 min on 16 vCPUs (AMD EPYC).", "Together these used 45 vCPU-minutes."]}}